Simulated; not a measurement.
{"material": "amorphous Ta₀.₈Y₀.₂O₂.₃ on monolayer WS₂", "family": "amorphous insulators on monolayer channels", "design": {"channel": "WS2", "host": "Ta", "guest": "Y", "share": 0.2, "nitrogen": 0}, "what": "one periodic stack of amorphous Ta₀.₈Y₀.₂O₂.₃ and monolayer WS₂, with two interfaces", "formula": "Ta27W12Y7H8O82S24", "method": "A stack is periodic, with one perfect trigonal prismatic sheet of 12 formula units between the two faces of a film of the insulator. The film was melted and quenched alone by the learned potential PET-MAD, with every mass set to 25 u, and four hydrogens on each face, which extra anions balance (two H₂O in an oxide). Restraints kept it within 21 Å, the anions apart, and each hydrogen on an anion near its face. That potential, with D3's dispersion, laid the sheet on the film and set the stack's height. Then r²SCAN+rVV10 relaxed its atoms for up to about eight steps at Γ, and r²SCAN at one other k-point lined up the sheet and the film's middle by the potentials at their atoms. The insulator's edges are medians over 6 cells of the glass alone, which PET-MAD quenched and r²SCAN relaxed. They are from PBE0 with 1/ε∞ of exact exchange, in one snapshot of PET-MAD's zero-point and 300 K vibrations. The sheet is cut from the 2H crystal, as r²SCAN+rVV10 relaxes that. Its edges are the free sheet's in HSE06, each moved as spin–orbit coupling moves r²SCAN's. The code is our DFT code, but for the crystal, the spin–orbit shifts and the glass's ε∞, which are VASP's.", "check_against_measurements": {"summary": "This method failed its check, against 20 barriers for holes by photoemission on MoS₂ and WS₂ of one or more layers. A change of insulator was 1.31 eV off (root mean square), where 0.5 was allowed and predicting no change gives 1.28. The values were 1.0 eV off, and the worst, one each of TiO₂ and ZnO, 2.5 eV. Three changes of channel on silica were 0.95 eV off, against 0.57. Six conduction edges by internal photoemission were from 0.4 eV too low to 1.4 eV too high. These figures are from before hydrogen was tethered to the anions in the melt. The channel's gap, which the barrier for electrons subtracts, is unchecked, as are the density, the permittivity and the bonds.", "properties": {}}, "caveats": ["The barriers rest on the dipoles of the film's faces, which the potential and the assumed amount of hydrogen set, and the standard errors leave that out. The potential feels no long-range field, and nothing keeps a film unpolarised. So a stack's barriers are for the film's middle, between faces whose own can differ by 2 eV. An insulator that is grown on a sheet may meet it quite differently, and its screening of the sheet's gap isn't included.", "A stack has a gap if r²SCAN gives it over 0.3 eV at its one k-point. The others are averaged in, and the mean is unsound if they are the majority.", "By our own rule, a cell is partly crystallised if its cations' strongest Bragg peak is over half a perfect crystal's. Glassy ones have 0.15 to 0.4 of it, and some lie between.", "The hybrid's gaps of these glasses can miss those of real films by about 2 eV either way. Silica's is 9.9 eV against a measured 8.9 (Afanas'ev and Stesmans, 2000).", "The quick quench leaves defects in some films, such as molecules of water, or silicon with under four anions."], "this_stack": {"electron_barrier_ev": 1.264, "hole_barrier_ev": 2.219, "r2scan_gap_at_one_k_point_ev": 2.476}, "mean_of_all_stacks": {"electron_barrier_ev": 1.006, "hole_barrier_ev": 2.474, "percent_with_a_gap": 100.0}, "partly_crystallised": false, "strongest_bragg_peak_of_the_cations": 0.222, "closest_pair_across_without_hydrogen": {"atoms": "S–O", "angstrom": 2.93}, "hydrogens_on_no_anion": 0, "oxygens_with_two_or_more_hydrogens": 2, "quench_ps": 14.4, "structure_from_learned_potential": {"lattice_angstrom": [[10.97, 0.0, 0.0], [-5.485, 9.5, 0.0], [0.0, 0.0, 25.427]], "sites_fractional": [["W", 0.1699, 0.6675, 0.0613], ["S", 0.8364, 0.3345, 0.0002], ["S", 0.8378, 0.3355, 0.1235], ["W", 0.3369, 0.0014, 0.0622], ["S", 0.0033, 0.6679, 0.0001], ["S", 0.0046, 0.6681, 0.1229], ["W", 0.1699, 0.1678, 0.0625], ["S", 0.8372, 0.8348, 0.0003], ["S", 0.8373, 0.8349, 0.1236], ["W", 0.3366, 0.501, 0.0619], ["S", 0.0043, 0.1675, 0.0005], ["S", 0.0034, 0.1683, 0.1236], ["W", 0.504, 0.8359, 0.0614], ["S", 0.1705, 0.5009, 0.9999], ["S", 0.1699, 0.5007, 0.1221], ["W", 0.5043, 0.3351, 0.0628], ["S", 0.1706, 0.0021, 0.0009], ["S", 0.17, 0.0009, 0.1235], ["W", 0.6717, 0.6681, 0.0618], ["S", 0.3375, 0.3347, 0.0019], ["S", 0.3369, 0.3354, 0.124], ["W", 0.8369, 0.0011, 0.062], ["S", 0.5037, 0.6675, 0.0006], ["S", 0.5046, 0.6694, 0.1222], ["W", 0.6708, 0.1683, 0.0622], ["S", 0.3369, 0.8356, 0.0001], ["S", 0.3362, 0.8337, 0.1228], ["W", 0.837, 0.5014, 0.0618], ["S", 0.5042, 0.1691, 0.0013], ["S", 0.5034, 0.1675, 0.1239], ["W", 0.0031, 0.8342, 0.0619], ["S", 0.6694, 0.5002, 0.0006], ["S", 0.6712, 0.5021, 0.1238], ["W", 0.0029, 0.3339, 0.0615], ["S", 0.671, 0.0022, 0.0003], ["S", 0.67, 0.0012, 0.1234], ["Ta", 0.9519, 0.7701, 0.8115], ["O", 0.4347, 0.6594, 0.7441], ["O", 0.0134, 0.8765, 0.3193], ["Y", 0.5583, 0.1379, 0.8089], ["Y", 0.4845, 0.007, 0.6425], ["O", 0.6239, 0.5858, 0.4524], ["O", 0.8062, 0.155, 0.4429], ["O", 0.9009, 0.994, 0.5631], ["O", 0.6835, 0.0534, 0.606], ["O", 0.2715, 0.5771, 0.6616], ["O", 0.5005, 0.4312, 0.3764], ["Ta", 0.0069, 0.2029, 0.4367], ["O", 0.8461, 0.7701, 0.4892], ["O", 0.9034, 0.9898, 0.4491], ["O", 0.3239, 0.2691, 0.8911], ["Ta", 0.3546, 0.0106, 0.4853], ["O", 0.6544, 0.6607, 0.7283], ["O", 0.149, 0.89, 0.8211], ["O", 0.5907, 0.0294, 0.7357], ["O", 0.1545, 0.3327, 0.2776], ["O", 0.7709, 0.5289, 0.3291], ["Y", 0.9423, 0.3694, 0.5721], ["O", 0.3074, 0.9503, 0.3622], ["O", 0.791, 0.5277, 0.6649], ["O", 0.8535, 0.1244, 0.2761], ["Ta", 0.607, 0.626, 0.5428], ["O", 0.5083, 0.8568, 0.2983], ["O", 0.9072, 0.6063, 0.8644], ["O", 0.1738, 0.6285, 0.2194], ["O", 0.5551, 0.8033, 0.652], ["O", 0.4299, 0.4181, 0.685], ["Ta", 0.7459, 0.9258, 0.614], ["O", 0.1731, 0.9842, 0.4766], ["Ta", 0.0298, 0.5068, 0.4427], ["O", 0.0448, 0.5356, 0.7197], ["Ta", 0.5695, 0.2739, 0.5462], ["O", 0.5436, 0.249, 0.6203], ["Ta", 0.599, 0.6629, 0.7973], ["Y", 0.3784, 0.4079, 0.2972], ["O", 0.0486, 0.5842, 0.6128], ["Ta", 0.655, 0.1473, 0.4096], ["Ta", 0.9926, 0.9444, 0.5124], ["Ta", 0.8517, 0.4269, 0.7014], ["O", 0.7744, 0.7226, 0.3785], ["Ta", 0.7148, 0.8052, 0.4383], ["O", 0.3685, 0.5536, 0.2311], ["O", 0.7317, 0.7333, 0.5988], ["O", 0.7659, 0.8492, 0.2792], ["O", 0.8771, 0.6112, 0.7662], ["O", 0.0192, 0.5696, 0.5156], ["Ta", 0.1336, 0.7345, 0.5585], ["O", 0.3335, 0.8258, 0.7108], ["O", 0.253, 0.9267, 0.2453], ["Ta", 0.7142, 0.514, 0.3986], ["O", 0.7129, 0.9295, 0.3812], ["O", 0.5083, 0.7163, 0.4167], ["O", 0.671, 0.1255, 0.3398], ["Ta", 0.1652, 0.6909, 0.6749], ["O", 0.9965, 0.3661, 0.3868], ["O", 0.4548, 0.2148, 0.4814], ["O", 0.2796, 0.8121, 0.6116], ["O", 0.1968, 0.2364, 0.7864], ["O", 0.4347, 0.0534, 0.5532], ["O", 0.3379, 0.2655, 0.5714], ["O", 0.7757, 0.749, 0.8359], ["Ta", 0.7648, 0.4586, 0.8264], ["O", 0.3655, 0.051, 0.8895], ["O", 0.6934, 0.2959, 0.8657], ["O", 0.6036, 0.4727, 0.8177], ["O", 0.374, 0.1034, 0.6899], ["O", 0.0229, 0.1616, 0.3664], ["O", 0.7346, 0.2827, 0.5318], ["O", 0.0485, 0.8434, 0.564], ["O", 0.6134, 0.5865, 0.2747], ["O", 0.602, 0.8368, 0.8108], ["O", 0.2096, 0.6319, 0.4294], ["Ta", 0.4128, 0.511, 0.419], ["O", 0.486, 0.9939, 0.4367], ["O", 0.2926, 0.1752, 0.3039], ["O", 0.9595, 0.8865, 0.7561], ["Y", 0.351, 0.7644, 0.3654], ["O", 0.6366, 0.4707, 0.5423], ["Ta", 0.9952, 0.2788, 0.3128], ["O", 0.331, 0.5287, 0.3558], ["Ta", 0.2487, 0.3393, 0.528], ["O", 0.4675, 0.5634, 0.5954], ["O", 0.018, 0.3534, 0.4857], ["O", 0.6351, 0.7979, 0.5077], ["Ta", 0.362, 0.3293, 0.8212], ["O", 0.4104, 0.1982, 0.792], ["O", 0.4166, 0.5254, 0.8259], ["Ta", 0.4457, 0.6041, 0.6688], ["O", 0.8475, 0.9514, 0.6717], ["O", 0.1529, 0.3811, 0.5742], ["Ta", 0.2138, 0.9839, 0.3104], ["O", 0.2719, 0.8143, 0.5062], ["Y", 0.8559, 0.7497, 0.6836], ["O", 0.9432, 0.4096, 0.2841], ["O", 0.7426, 0.3325, 0.7648], ["O", 0.4065, 0.5144, 0.5014], ["O", 0.082, 0.8005, 0.6856], ["O", 0.8962, 0.5643, 0.4245], ["Ta", 0.363, 0.246, 0.6497], ["O", 0.9194, 0.6756, 0.2476], ["Ta", 0.4768, 0.8481, 0.76], ["O", 0.1464, 0.685, 0.3249], ["O", 0.8548, 0.3095, 0.6523], ["O", 0.0944, 0.1623, 0.501], ["Ta", 0.6971, 0.9614, 0.3107], ["O", 0.2296, 0.3488, 0.4409], ["Ta", 0.0421, 0.6011, 0.2665], ["Ta", 0.8243, 0.7197, 0.3009], ["O", 0.3882, 0.8958, 0.8149], ["O", 0.6651, 0.3206, 0.4126], ["Y", 0.1853, 0.0479, 0.7436], ["O", 0.1798, 0.1561, 0.6695], ["H", 0.5887, 0.6499, 0.2577], ["H", 0.2895, 0.5742, 0.2279], ["H", 0.4272, 0.5983, 0.2006], ["H", 0.2866, 0.8627, 0.2368], ["H", 0.331, 0.1869, 0.9017], ["H", 0.3693, 0.9963, 0.9186], ["H", 0.2775, 0.9882, 0.8703], ["H", 0.2879, 0.8788, 0.8153]]}, "structure_after_r2scan": {"lattice_angstrom": [[10.97, 0.0, 0.0], [-5.485, 9.5, 0.0], [0.0, 0.0, 25.427]], "sites_fractional": [["W", 0.2112, 0.71, 0.0629], ["S", 0.8777, 0.3766, 0.0015], ["S", 0.8795, 0.3778, 0.1251], ["W", 0.3784, 0.0441, 0.0639], ["S", 0.0447, 0.7106, 0.0013], ["S", 0.0453, 0.7103, 0.1247], ["W", 0.2117, 0.2106, 0.0635], ["S", 0.8784, 0.877, 0.0016], ["S", 0.8787, 0.8769, 0.1253], ["W", 0.3782, 0.5435, 0.0631], ["S", 0.0451, 0.2097, 0.0015], ["S", 0.0449, 0.2107, 0.1252], ["W", 0.5455, 0.8777, 0.0635], ["S", 0.2118, 0.5434, 0.001], ["S", 0.2109, 0.543, 0.1239], ["W", 0.5454, 0.3775, 0.0637], ["S", 0.2118, 0.044, 0.0021], ["S", 0.2112, 0.0436, 0.1254], ["W", 0.7124, 0.7103, 0.0634], ["S", 0.3789, 0.3773, 0.002], ["S", 0.3783, 0.3771, 0.1253], ["W", 0.8785, 0.0436, 0.0635], ["S", 0.5456, 0.7108, 0.0018], ["S", 0.5455, 0.7106, 0.1248], ["W", 0.712, 0.2107, 0.0638], ["S", 0.379, 0.8778, 0.0019], ["S", 0.3774, 0.8761, 0.1251], ["W", 0.8785, 0.5438, 0.0631], ["S", 0.5455, 0.2111, 0.0022], ["S", 0.5452, 0.2106, 0.1256], ["W", 0.0448, 0.8769, 0.0634], ["S", 0.7115, 0.5435, 0.0015], ["S", 0.7126, 0.544, 0.1253], ["W", 0.0449, 0.3766, 0.0629], ["S", 0.712, 0.0443, 0.0019], ["S", 0.712, 0.0438, 0.1254], ["Ta", 0.9219, 0.7468, 0.8079], ["O", 0.415, 0.6402, 0.7406], ["O", 0.01, 0.8808, 0.3254], ["Y", 0.5418, 0.1162, 0.8083], ["Y", 0.4615, 0.985, 0.6357], ["O", 0.6188, 0.5744, 0.4507], ["O", 0.7892, 0.143, 0.4422], ["O", 0.8818, 0.9795, 0.5625], ["O", 0.6626, 0.0312, 0.6042], ["O", 0.2538, 0.5578, 0.6589], ["O", 0.5011, 0.4227, 0.3741], ["Ta", 0.9876, 0.1913, 0.4367], ["O", 0.8387, 0.7607, 0.4864], ["O", 0.8869, 0.979, 0.4493], ["O", 0.2921, 0.2389, 0.8886], ["Ta", 0.328, 0.9804, 0.475], ["O", 0.6275, 0.6344, 0.7218], ["O", 0.1292, 0.8702, 0.8198], ["O", 0.5818, 0.0096, 0.7394], ["O", 0.1456, 0.3088, 0.275], ["O", 0.7746, 0.5361, 0.3256], ["Y", 0.9334, 0.3538, 0.5717], ["O", 0.2849, 0.9535, 0.3924], ["O", 0.7727, 0.5053, 0.6618], ["O", 0.83, 0.1431, 0.2845], ["Ta", 0.593, 0.6008, 0.5411], ["O", 0.4954, 0.8425, 0.3013], ["O", 0.8895, 0.5885, 0.8594], ["O", 0.1873, 0.6615, 0.2243], ["O", 0.5328, 0.7718, 0.643], ["O", 0.4018, 0.3891, 0.6832], ["Ta", 0.7232, 0.9012, 0.6113], ["O", 0.1622, 0.9905, 0.4792], ["Ta", 0.0207, 0.5013, 0.4414], ["O", 0.0304, 0.5233, 0.7185], ["Ta", 0.5563, 0.2458, 0.5404], ["O", 0.529, 0.228, 0.6142], ["Ta", 0.5629, 0.6279, 0.7911], ["Y", 0.3705, 0.3946, 0.2969], ["O", 0.0285, 0.5687, 0.6119], ["Ta", 0.6273, 0.139, 0.4207], ["Ta", 0.9782, 0.9363, 0.5121], ["Ta", 0.8373, 0.4101, 0.6996], ["O", 0.7683, 0.7219, 0.3775], ["Ta", 0.7029, 0.7931, 0.439], ["O", 0.362, 0.5507, 0.2324], ["O", 0.7198, 0.7097, 0.5961], ["O", 0.7662, 0.8643, 0.2814], ["O", 0.8522, 0.5931, 0.7616], ["O", 0.9949, 0.5505, 0.5148], ["Ta", 0.1074, 0.7175, 0.557], ["O", 0.3284, 0.8119, 0.704], ["O", 0.2859, 0.9603, 0.2628], ["Ta", 0.7204, 0.5152, 0.3958], ["O", 0.7, 0.9173, 0.382], ["O", 0.4978, 0.6964, 0.4147], ["O", 0.6157, 0.0939, 0.3512], ["Ta", 0.1532, 0.6742, 0.6728], ["O", 0.9874, 0.3578, 0.3879], ["O", 0.4815, 0.1818, 0.4649], ["O", 0.2592, 0.793, 0.6068], ["O", 0.1661, 0.1969, 0.7823], ["O", 0.4095, 0.0349, 0.5455], ["O", 0.3238, 0.2426, 0.563], ["O", 0.7467, 0.7192, 0.83], ["Ta", 0.7421, 0.438, 0.8233], ["O", 0.3916, 0.0538, 0.8909], ["O", 0.68, 0.2809, 0.8639], ["O", 0.5759, 0.4451, 0.8149], ["O", 0.3613, 0.0875, 0.6841], ["O", 0.0106, 0.1541, 0.3663], ["O", 0.7239, 0.2573, 0.5299], ["O", 0.0268, 0.8294, 0.5643], ["O", 0.6107, 0.5943, 0.276], ["O", 0.5687, 0.7967, 0.8121], ["O", 0.2021, 0.6162, 0.4268], ["Ta", 0.4051, 0.4919, 0.417], ["O", 0.4802, 0.9495, 0.4423], ["O", 0.2781, 0.1637, 0.3216], ["O", 0.9429, 0.8679, 0.7527], ["Y", 0.3645, 0.7791, 0.3754], ["O", 0.6175, 0.4415, 0.5348], ["Ta", 0.9982, 0.2827, 0.3143], ["O", 0.3142, 0.5019, 0.3555], ["Ta", 0.2354, 0.328, 0.5256], ["O", 0.4537, 0.5287, 0.5938], ["O", 0.0092, 0.346, 0.4847], ["O", 0.6187, 0.776, 0.5083], ["Ta", 0.3301, 0.2921, 0.8176], ["O", 0.388, 0.1702, 0.788], ["O", 0.3798, 0.4862, 0.8173], ["Ta", 0.4274, 0.5801, 0.6668], ["O", 0.8221, 0.925, 0.6696], ["O", 0.1459, 0.3737, 0.5737], ["Ta", 0.2081, 0.9753, 0.3278], ["O", 0.2355, 0.7916, 0.5005], ["Y", 0.8383, 0.728, 0.6802], ["O", 0.9808, 0.4424, 0.2904], ["O", 0.725, 0.315, 0.7623], ["O", 0.3978, 0.5006, 0.4987], ["O", 0.0722, 0.7877, 0.6848], ["O", 0.91, 0.583, 0.4196], ["Ta", 0.348, 0.2268, 0.6428], ["O", 0.9279, 0.6946, 0.2493], ["Ta", 0.455, 0.8313, 0.7616], ["O", 0.1679, 0.7376, 0.3283], ["O", 0.8441, 0.2916, 0.652], ["O", 0.0697, 0.1535, 0.5024], ["Ta", 0.6819, 0.9637, 0.3148], ["O", 0.2211, 0.3299, 0.4412], ["Ta", 0.0574, 0.6312, 0.272], ["Ta", 0.8196, 0.7287, 0.3011], ["O", 0.3702, 0.8849, 0.8113], ["O", 0.6938, 0.3357, 0.4106], ["Y", 0.1681, 0.023, 0.7352], ["O", 0.1629, 0.1296, 0.6599], ["H", 0.5817, 0.6575, 0.2619], ["H", 0.2922, 0.5831, 0.2308], ["H", 0.4296, 0.6044, 0.2053], ["H", 0.3075, 0.8891, 0.2513], ["H", 0.3175, 0.1707, 0.9014], ["H", 0.4097, 0.0162, 0.9227], ["H", 0.3045, 0.9761, 0.8769], ["H", 0.2088, 0.8503, 0.8194]]}, "definitions": "The barrier for holes is the channel's valence edge less the insulator's, and that for electrons is the insulator's conduction edge less the channel's. By our own rule, the glass's valence edge passes over one filled level for every 20 anions, which in oxides usually puts it 0.2 to 0.7 eV under the highest, and with nitrogen can put it further. Its conduction edge passes over up to as many empty levels that are spread over fewer than ten atoms.", "run_times": ["r²SCAN and HSE06 on the channel in our DFT code, 2 runs (3 to 12 atoms): 22 to 28 s each on 16 vCPUs (AMD EPYC, Intel Xeon).", "melt, quench and vibrations of the glass with PET-MAD, 6 runs (99 atoms): 1,159 to 2,492 s each on 4 vCPUs (AMD EPYC, Intel Xeon).", "r²SCAN relaxation of the glass in our DFT code, 6 runs (99 atoms): 208 to 518 s each on 16 vCPUs (AMD EPYC, Intel Xeon).", "levels of the glass in our DFT code, once with HSE06 and twice with dielectric-dependent PBE0, 6 runs (99 atoms): 199 to 825 s each on 16 vCPUs (AMD EPYC, Intel Xeon).", "melt and quench of the film with PET-MAD, 16 runs (124 atoms): 1,203 to 2,579 s each on 4 vCPUs (AMD EPYC, Intel Xeon).", "relaxation of the sheet on the film with PET-MAD and D3, 16 runs (160 atoms): 367 to 577 s each on 4 vCPUs (AMD EPYC, Intel Xeon).", "r²SCAN+rVV10 relaxation of the stack in our DFT code, 16 runs (160 atoms): 64 to 126 s each on 16 vCPUs (AMD EPYC, Intel Xeon)."]}